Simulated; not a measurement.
{"formula": "KTlPuCl6", "space_group": "P-31c", "property": "relaxed structure and formation energy", "method": {"name": "r²SCAN+rVV10", "program": "dft", "known_error": "On compounds of Pa to Cm in our tests, with or without rVV10, it missed over 50 measured formation enthalpies by 0.07 to 0.08 eV per atom and 147 volumes by 2.2% on average."}, "notes": ["A learned potential took the relaxation's first steps, and DFT finished it. No distortion of lower symmetry was looked for, except any that an order of spins or orbitals brings, so the crystal may be unstable against one.", "The values with spin–orbit coupling rest on a further run, with no atom moved and the spins started along c. All the others leave it out. With Pa to Cm we haven't tested the coupling's effect on the formation energy against measurement, and it can differ much between functionals and between programs.", "The hull is built from a list of measured and predicted phases of these elements, in the same method. Most of those were relaxed by a learned potential and then loosely by DFT, which in a few left the potential's cell as it was.", "In our tests the cohesive energies of Th to Cm missed by up to 1 eV per atom.", "Without spin–orbit coupling, which lowers free atoms of Tl, Pb, Bi and Po, the cohesive energy is too high.", "The density takes Pu's mass number as 244.", "The formation energy is relative to bcc K, hcp Tl, distorted δ-Pu (not its usual form, antiferromagnetic in r²SCAN+rVV10, unlike the real metal) and Cl₂ molecules.", "Our list of phases has no other structure of this formula, so none was compared.", "A partly filled 5f shell has several states in r²SCAN, and a calculation can end in one that is up to 0.1 eV per atom above the lowest, with another gap and another ranking of the magnetic orders.", "The moments on plutonium are the spins alone, without the orbital moment, which opposes the spin and is usually as large or larger. The real moments on plutonium, and their order, may be quite different, or they may vanish.", "Plutonium has no stable isotope, so this crystal is radioactive.", "Whether the band gap is direct is left open, since the calculated cell, of 36 atoms, is nearly 2 copies of a smaller one, whose bands it folds together. r²SCAN puts the filled 5f levels of plutonium too high and the empty ones too low, so the real gap may be much wider than r²SCAN's, as it was by 1.5 to 2 eV in our tests of three dioxides.", "With spin–orbit coupling a gap in r²SCAN+rVV10 is usually too narrow, so it needn't be nearer the real one than the gap without.", "r²SCAN+rVV10 can choose the wrong magnetic order, or give one to a crystal that really has none."], "caution": "Some of these results are doubtful; see the notes after them.", "values": {"formation_energy_eV_per_atom": -1.979, "energy_above_hull_meV_per_atom": 39, "cohesive_energy_eV_per_atom": 3.63, "band_gap_eV": 1.13, "density_g_per_cm3": 3.92, "volume_Å3_per_atom": 32.98, "magnetic_order": "ferromagnetic", "kind_of_order_is_decided_in_this_method": false, "net_moment_μB_per_formula_unit": 4.0, "formation_energy_with_spin_orbit_eV_per_atom": -1.969, "band_gap_with_spin_orbit_eV": 1.02, "dimensions_of_bonding": 3, "is_polar": false, "nearest_neighbours_Å": {"Pu–Cl": 2.6, "K–Cl": 3.11, "Tl–Cl": 3.15}, "neighbours": {"K": "6 Cl at 3.11 Å [KCl₆ octahedron, angles 71 to 100°]", "Tl": "6 Cl at 3.15 Å [TlCl₆ octahedron, angles 80 to 100°]", "Pu": "6 Cl at 2.60 Å [PuCl₆ octahedron]", "Cl": "1 Pu at 2.60 Å, 1 K at 3.11 Å and 1 Tl at 3.15 Å"}, "lowest_mixture_of_other_formulas": [{"formula": "K2PuCl6", "space_group": "P2_1/c", "share_of_atoms": 0.5, "formation_energy_eV_per_atom": -2.264, "structure_is_from": "Alexandria"}, {"formula": "Tl2PuCl6", "space_group": "P2_1/c", "share_of_atoms": 0.5, "formation_energy_eV_per_atom": -1.772, "structure_is_by_analogy": true}], "energy_above_that_mixture_meV_per_atom": 39}, "structure": {"cell": {"a": 7.663, "c": 11.675}, "sites": [["K", "2c", "1/3", "2/3", 0.25], ["Tl", "2b", 0, 0, 0], ["Pu", "2d", "2/3", "1/3", 0.25], ["Cl", "12i", 0.0496, 0.386, 0.6257]], "relaxed_in": "r²SCAN+rVV10", "before_relaxation": {"source": "a calculated one from the Alexandria database", "space_group": "P-31c", "cell": {"a": 7.704, "c": 12.66}, "sites": [["K", "2c", "1/3", "2/3", 0.25], ["Tl", "2b", 0, 0, 0], ["Pu", "2d", "2/3", "1/3", 0.25], ["Cl", "12i", 0.0549, 0.3889, 0.6323]]}}, "notes_on_the_results": {"notes": ["Through its 6 Cl, Tl shares corners with 6 Pu. Through its 6 Cl, Pu shares corners with 6 Tl. That count leaves out K.", "The magnetic order is undecided, since the lowest states are too close to rank with confidence.", "A distortion to a lower symmetry strains the crystal by up to 0.2% and shifts atoms by up to 0.07 Å, which is averaged out in the structure that is given.", "The magnetic order is in doubt, since the runs that ranked the orders may have filled the orbitals differently.", "Its band edges weren't searched for again with spin–orbit coupling, so its gap with that may be too wide."]}, "run_times": {"relaxation_and_ground_state": ["The learned potential PET-OMat, first guess at the structure, which DFT may not use (18 atoms): 10 s on 4 vCPUs (AMD EPYC).", "r²SCAN+rVV10 single point, 3 runs (18 atoms, 18 k-points, spin-polarised): from 74 s to 1.9 min (both of those: light settings) on 4 vCPUs (Intel Xeon), summing to 4.8 min.", "r²SCAN+rVV10 single point, 16 runs (spin-polarised, light settings): from 36 s (18 atoms, 48 k-points) to 3.2 min (36 atoms, 24 k-points) on 16 vCPUs, summing to 27 min.", "r²SCAN+rVV10 relaxation, 11 runs (spin-polarised): from 67 s (18 atoms, 48 k-points, 2 steps) to 43 min (36 atoms, 24 k-points, 12 steps) on 16 vCPUs (Intel Xeon), summing to 2.5 h.", "r²SCAN+rVV10 single point with band energies, 3 runs (36 atoms, spin-polarised): from 3.2 min (6 k-points, bands at 18 k-points) to 12 min (45 k-points, bands at 39 k-points) on 16 vCPUs (Intel Xeon), summing to 24 min.", "r²SCAN+rVV10+SOC single point with band energies (36 atoms, 6 k-points, bands at 18 k-points): 2.1 h on 16 vCPUs (Intel Xeon).", "Together these used 87 vCPU-hours."]}}